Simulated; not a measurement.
{"formula": "Mg2PSe", "space_group": "Cm", "property": "Bader charges", "method": {"name": "r²SCAN, with Bader's analysis of the density", "program": "our DFT code", "known_error": "In our tests on over 100 crystals, our DFT code's and VASP's mean charges of an element differed by 0.01 e in the median, and by about 0.3 e at most, in perchlorates, where our DFT code's match a calculation with all the electrons."}, "notes": ["Sites are numbered by element in the order of the structure's list, and are given only where an element's atoms differ by 0.05 e or more.", "A Bader charge is not an oxidation state: in a salt it's usually smaller, and in an alloy it also counts how the atoms share the space.", "Our own script averages the atoms' charges, and gives any maximum of the density on a bond between two like atoms of a non-metal or metalloid to those atoms.", "The remaining notes are on the crystal's structure and ground state.", "The gap in r²SCAN is typically 20 to 30% too narrow, by our tests."], "structure": {"cell": {"a": 7.391, "b": 4.33, "c": 12.32, "beta": 101.31}, "sites": [["Mg", "2a", 0, 0, 0], ["Mg", "2a", 0.1681, 0, 0.557], ["Mg", "2a", 0.4213, 0, 0.2778], ["Mg", "2a", 0.6672, 0, 0.7694], ["P", "2a", 0.0212, 0, 0.792], ["P", "2a", 0.8497, 0, 0.6151], ["Se", "2a", 0.107, 0, 0.3409], ["Se", "2a", 0.3554, 0, 0.0629]], "relaxed_in": "r²SCAN", "starting_structure": "a calculated one from the Alexandria database"}, "values": {"mean_charges_e": {"Mg": 1.63, "P": -1.62, "Se": -1.65}, "charges_of_unlike_sites_e": {"P1": -1.67, "P2": -1.57}, "mean_basin_volumes_Å3": {"Mg": 6.9, "P": 36.7, "Se": 46.1}}, "ground_state": {"method": "r²SCAN", "program": "our DFT code", "energy_above_hull_meV_per_atom": 105, "magnetic_order": "none"}, "notes_on_the_results": {"notes": ["The remaining notes are on the crystal's structure and ground state.", "The crystal's relaxation began in space group P1 with 8 atoms in the primitive cell, and ended within 0.03 Å of the higher symmetry of space group Cm."]}, "run_times": {"this_property": ["Our DFT code, r²SCAN single point with Bader charges (8 atoms, 243 k-points): 18 s on 16 vCPUs (Intel Xeon)."]}}